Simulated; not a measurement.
{"formula": "C5H4Br2CuN", "space_group": "P2_1/c", "property": "electric field gradients and quadrupole couplings", "method": {"name": "r²SCAN+rVV10", "program": "dft", "known_error": "In our tests on 74 crystals, 83 quadrupole couplings of various elements lay typically 10% from the measured ones, and within 25% four times in five, though small ones can be far off."}, "notes": ["The gradients are for atoms at rest. Vzz is the tensor's principal value of largest size. A coupling is the size of eQVzz/h, for the isotope's tabulated quadrupole moment Q (Stone, IAEA, INDC(NDS)-0833, 2021). A site's number counts its element's sites in the structure's order.", "Our tests had no ²H, and no ¹⁴N in a molecule. Where water or a CH₃, NH₃ or NH₄ group turns, a measured coupling is an average, and can be far smaller.", "The remaining notes are on the crystal's structure and ground state.", "r²SCAN binds monovalent Cu in halides too weakly against divalent Cu and the metal, by 0.3 to 0.5 eV for each Cu atom in our tests against measurement. So it makes the real CuCl, CuBr and CuI unstable, and halides with less Cu too stable.", "r²SCAN+rVV10 puts Cu's and Ag's filled d levels too high, so such a compound's gap is typically 0.6 to 1.1 eV too narrow, and can close."], "caution": "Some of these results are doubtful; see the notes after them.", "values": {"sites": {"N": {"Vzz_1e21_V_per_m2": -6.97, "asymmetry": 0.24, "isotope": "14N", "quadrupole_coupling_size_MHz": 3.44, "highest_NQR_line_MHz": 2.79}, "H1": {"Vzz_1e21_V_per_m2": 2.77, "asymmetry": 0.09, "isotope": "2H", "quadrupole_coupling_size_MHz": 0.192, "highest_NQR_line_MHz": 0.148}, "H2": {"Vzz_1e21_V_per_m2": 2.8, "asymmetry": 0.08, "isotope": "2H", "quadrupole_coupling_size_MHz": 0.194, "highest_NQR_line_MHz": 0.149}, "H3": {"Vzz_1e21_V_per_m2": 2.79, "asymmetry": 0.06, "isotope": "2H", "quadrupole_coupling_size_MHz": 0.193, "highest_NQR_line_MHz": 0.147}, "H4": {"Vzz_1e21_V_per_m2": 2.82, "asymmetry": 0.05, "isotope": "2H", "quadrupole_coupling_size_MHz": 0.195, "highest_NQR_line_MHz": 0.149}, "Cu": {"Vzz_1e21_V_per_m2": -5.55, "asymmetry": 0.42, "Vzz_axis": "towards a neighbouring N", "isotope": "63Cu", "quadrupole_coupling_size_MHz": 29.5, "highest_NQR_line_MHz": 15.2}, "C1": {"Vzz_1e21_V_per_m2": 2.51, "asymmetry": 0.95}, "C2": {"Vzz_1e21_V_per_m2": -3.29, "asymmetry": 0.42}, "C3": {"Vzz_1e21_V_per_m2": 2.64, "asymmetry": 0.97}, "C4": {"Vzz_1e21_V_per_m2": 3.35, "asymmetry": 0.17}, "C5": {"Vzz_1e21_V_per_m2": 3.15, "asymmetry": 0.09}, "Br1": {"Vzz_1e21_V_per_m2": -16.6, "asymmetry": 0.87, "isotope": "79Br", "quadrupole_coupling_size_MHz": 124, "highest_NQR_line_MHz": 69.4}, "Br2": {"Vzz_1e21_V_per_m2": 76.3, "asymmetry": 0.05, "isotope": "79Br", "quadrupole_coupling_size_MHz": 570, "highest_NQR_line_MHz": 285}}}, "structure": {"cell": {"a": 8.715, "b": 3.814, "c": 21.041, "beta": 102.14}, "sites": [["N", "4e", 0.1955, 0.0575, 0.1611], ["H", "4e", 0.0444, 0.6601, 0.5816], ["H", "4e", 0.3626, 0.2669, 0.2353], ["H", "4e", 0.4156, 0.685, 0.3219], ["H", "4e", 0.47, 0.0922, 0.9316], ["Cu", "4e", 0.0253, 0.1307, 0.2095], ["C", "4e", 0.1651, 0.5871, 0.6016], ["C", "4e", 0.2827, 0.6418, 0.5674], ["C", "4e", 0.344, 0.1512, 0.1872], ["C", "4e", 0.4365, 0.5493, 0.5942], ["C", "4e", 0.4664, 0.1025, 0.1556], ["Br", "4e", 0.1563, 0.1186, 0.3263], ["Br", "4e", 0.2296, 0.6656, 0.9826]], "relaxed_in": "r²SCAN+rVV10", "starting_structure": "a measured one from the Crystallography Open Database"}, "ground_state": {"method": "r²SCAN+rVV10", "program": "dft", "energy_above_hull_meV_per_atom": 288, "magnetic_order": "none"}, "notes_on_the_results": {"notes": ["By Löwdin's projections, Cu's d orbitals hold 9.84 electrons, and dxy + dx²−y² − (dxz + dyz)/2 − dz² is +0.02, with z along the axis of Vzz. These counts move charge from anions to cations, so they compare only between sites with like neighbours, and to about 0.03 electron. A positive imbalance makes Vzz more positive, but uneven p orbitals, which aren't counted, often outweigh it.", "Where the asymmetry is near 1, Vzz's sign and axis say little."]}, "run_times": {"this_property": ["r²SCAN+rVV10 single point with electric field gradients (52 atoms, 64 k-points): 27 s on 16 vCPUs (AMD EPYC).", "r²SCAN+rVV10 single point (52 atoms, 64 k-points): 41 s on 16 vCPUs (AMD EPYC).", "Together these used 18 vCPU-minutes."]}}